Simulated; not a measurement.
{"formula": "La2SnS5", "space_group": "Pbam", "property": "point defect", "of": {"defect": "N on S's site", "site": ["S", "4g", 0.1867, 0.0697, 0]}, "method": {"name": "HSE06 supercell at one k-point, with the atoms held where r²SCAN left them after a search in PBEsol, and corrected for its size", "program": "VASP 6.6.1, with our DFT code for the band gap and the permittivities, and pydefect 0.10.1 for the correction", "known_error": "Only two deep acceptors' levels were checked, which were 0.06 and 0.13 eV deeper than measured."}, "notes": ["Charges from +1 to −1 were calculated, in a supercell of 64 atoms whose images lie 11.3 Å apart. There, at one mean-value k-point, away from Γ, VASP relaxed twelve defect structures with PBEsol, and then, with r²SCAN, the best at each charge that the defect held. A relaxation stops, often at its first step in the second functional, once it is predicted to gain under 4 meV more in the first or 8 meV in the second, and that gain is counted. One that runs out of steps may have up to 50 meV left. The size correction (after Kumagai and Oba) uses a static permittivity of 22 to 27 by axis, from our DFT code's perturbation theory with r²SCAN. That functional gives this crystal a direct gap of only 0.31 eV, so the permittivity is a rough one, from a coarse k-mesh that avoids the points of high symmetry. Of three sites it is on the one that is lowest at a charge of −1, by 0.08 and 0.12 eV in PBEsol. Its other charges were started only there, and on another site its levels may differ.", "VASP then ran HSE06 on three of the defect's structures and on the perfect cell, with the atoms held. Those are the states that were stable in r²SCAN or might become so, and the hybrid hasn't tested any other charge. The valence-band top is the perfect cell's highest level, moved by r²SCAN's step from its k-point to the true top, and the gap of 0.6 eV is HSE06's by our DFT code. These values leave out spin–orbit coupling, which hardly changes the ground state's gap.", "Only the nearest neighbours are listed, so longer bonds may be left out.", "A shallow level's depth isn't the hybrid's own, since the model takes its mass and permittivity from the study in r²SCAN."], "caution": "The crystal's structure or ground state is in some doubt; see the notes after the results.", "structure": {"cell": {"a": 7.978, "b": 11.352, "c": 4.024}, "sites": [["La", "4g", 0.0742, 0.3312, 0], ["Sn", "2b", 0, 0, 0.5], ["S", "2d", 0, 0.5, 0.5], ["S", "4g", 0.1867, 0.0697, 0], ["S", "4h", 0.1431, 0.7987, 0.5]], "relaxed_in": "r²SCAN", "starting_structure": "a calculated one from the Materials Project"}, "values": {"host_band_gap_eV": 0.59, "stable_charges": [1, 0], "transition_levels": [{"charges": "+1/0", "above_valence_band_eV": 0.59, "below_conduction_band_eV": 0.0, "kind": "shallow donor"}]}, "ground_state": {"method": "r²SCAN", "program": "our DFT code", "energy_above_hull_meV_per_atom": 0, "magnetic_order": "none"}, "notes_on_the_results": {"notes": ["As the Fermi level rises through the gap, the defect's charge goes from +1 to 0. (+1/0) is shallow: no deeper state of its electron was found, and a hydrogen-like model with a calculated band mass of 0.21 free-electron masses binds it by under 0.01 eV. No negative state was found to be stable in the gap (though the crossing (+1/−1) lies only 0.36 eV inside the conduction band).", "Counting from the valence-band top, the study from r²SCAN's energies, in the same gap, has (+1/0) shallow, under 0.01 eV from the conduction-band bottom by a hydrogen-like model.", "At a charge of +1, it has 1 S at 1.72 Å, 1 Sn at 2.21 Å and 2 La at 2.62 to 2.80 Å, where S had 2 Sn at 2.63 Å and 3 La at 3.10 to 3.31 Å (of which 1 La is now 4.08 Å away and 1 Sn is now 4.18 Å away), and lies 1.3 Å off the site.", "The remaining notes are on the crystal's structure and ground state.", "In r²SCAN, a gap as narrow as this crystal's is often half the real one, or less."]}, "run_times": {"this_property": ["Our DFT code, r²SCAN single point (16 atoms, 24 k-points): 13 s on 4 vCPUs (AMD EPYC).", "Our DFT code, HSE06 single point with band energies, 2 runs (16 atoms, 48 k-points): 2.0 min (bands at 1 k-point) and 2.6 min (bands at 4 k-points) on 32 vCPUs (AMD EPYC).", "Our DFT code, r²SCAN single point with band energies (16 atoms, 72 k-points, bands at 4 k-points): 24 s on 4 vCPUs (AMD EPYC).", "Our DFT code, r²SCAN DFPT permittivity and Born charges with their ground state (16 atoms, 30 k-points): 2.5 min on 16 vCPUs (AMD EPYC).", "Our DFT code, r²SCAN DFPT Γ-point phonons with their ground state (16 atoms, 30 k-points): 21 min on 16 vCPUs (AMD EPYC).", "pydefect, finite-size charge corrections, 13 runs: 2 to 3 s each on 4 vCPUs (AMD EPYC), summing to 35 s.", "Its runs, timed or not, include those on the perfect crystal, and the semilocal search for the defect's structures."]}}